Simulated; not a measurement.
{"step": "Al(CH3)2Cl* → Al(CH3)Cl* + CH3*", "covered_by": "Sc*, 12 in the cell, or 10.3 a nm²", "face": "Al₃Sc(111)", "about": "Part of a network of reactions for the thermal atomic layer deposition of Al3Sc on itself. The slab was cut from the crystal at rev-vdW-DF2's lattice (a = 4.094 Å), and is 7.3 Å thick, with its lowest 50% of atoms held and Al and Sc outermost. In rev-vdW-DF2 it had the lowest surface energy of 9 endings of 5 low-index faces that aren't polar, each in its smallest cell, at chemical potentials midway between those of the film's equilibria with its two neighbouring solids. In rev-vdW-DF2's tests of this slab with Cl, CO and an adatom, a finer k-mesh than the energies' moved an energy of adsorption by up to 0.03 eV (2.3%), a wider cell (where the site was the same) by 0.04 eV (2.8%), and more held layers by 0.11 eV (7.6%), where the percentages are of those energies' mean size.", "method": "Plane-wave PAW DFT in our DFT code. rev-vdW-DF2 made the structures and vibrations, from starts that learned potentials proposed, and r²SCAN+rVV10, optB88-vdW and RPBE are single points on those structures. optB88-vdW is close kin to rev-vdW-DF2, so their agreement shows little. RPBE has no dispersion, so it binds large fragments too weakly, to the slab and to each other. A star marks what is adsorbed. Energies are electronic, with no zero-point energy unless they say so. PET-MAD ran with D3 dispersion. The slab is Al48Sc16, with its lowest 32 atoms held, in a cell of 1.16 nm² by 27.5 Å, with a dipole correction. Its k-mesh is 2×2 shifted for structures and 3×3 shifted for energies, which are extrapolated from a Gaussian smearing of 0.2 eV. Each energy had a search for lower electronic states. rev-vdW-DF2's also tested for a magnet, and the other methods have spin only where it found one. But r²SCAN+rVV10, which favours magnets, was tried with spin on this layer in any case. In a bond or a structure the slab's atoms are marked (s) and the layer's (l), and z is from the slab's highest atom under the layer alone. Atoms count as bonded within 1.22 times the sum of their covalent radii plus 0.1 Å, and hollows of different stacking aren't told apart. Wavenumbers are with the slab held still, so by the reduced mass the stretch of a bond to one of its atoms is too low, by up to about half where that atom is much the lighter. The layer is held still too, so the stretch of a heavy atom's bond to one of its light atoms can be several times too low. The layer serves as the surface. Its atoms stay near their places in the lowest arrangement found in which all touch the slab, and none of the slab's moves by over about 1.8 Å. Each energy is taken against that layer alone. Whatever the equation names is added to the whole layer. Whether such a layer would form, or last at a process's temperature, isn't tested here. Each reactant and product is at its lowest found, in a cell of its own with the whole layer.", "the_layer_alone_in_rev-vdW-DF2": {"copies_by_their_bonds": {"Sc to 3 Al": 8, "Sc to 1 Sc": 4}, "contacts_of_bonding_length_between_copies": {"Sc–Sc": 36}}, "search": "The learned potential PET-MAD began 18 scans and 40 guesses with the bonds half made, and refined the lowest. DFT tried 2 of its lowest paths, and a lower one may exist. Moves between sites are taken to be faster than the step.", "known_errors": ["Against 15 barriers of small molecules on Ru, Rh, Ir and NiAl, derived from measurements (three are those of functionals that match molecular beams, one of them RPBE), the mean absolute error was 0.41 eV (46% of the mean size) in rev-vdW-DF2, 0.50 (55%) in r²SCAN+rVV10, 0.35 (39%) in optB88-vdW and 0.16 (18%) in RPBE. On average rev-vdW-DF2 put the 7 from the gas 0.56 eV (77%) too low, the 5 splittings on the surface 0.29 eV (31%) too low and the 3 recombinations 0.28 eV (22%) too high. In rev-vdW-DF2, 29 differences between them of over 0.2 eV (0.87 on average) were 58% off, and 86% had the right sign. So rev-vdW-DF2 missed our pass mark (0.2 eV and 25%, with differences under 50% off and 85% right in sign). RPBE met it. Trends between faces are barely tested. No measured case had a halogen, a precursor or a large ligand, or was on Mo or a silicide.", "In all 26 whole reactions that were checked against tabulated enthalpies (of metal halides, carbonyls and RuO₄), all four methods put the way from the gaseous precursor to the film too far uphill, by a mean 1.6 to 1.9 eV a molecule (47% to 57% of the mean size). Their spread doesn't show this error, and how it's shared among the steps is unknown.", "That check is of clean faces. Among spectators only two values were checked, water's binding among O on Ru and CO's barrier to burning among O on Rh (with 0.44 of a layer, against the measured 0.5), and the mean absolute error was 0.18 eV (20% of the mean size) in rev-vdW-DF2, 0.33 (37%) in r²SCAN+rVV10, 0.18 (21%) in optB88-vdW and 0.27 (30%) in RPBE. These are too few for a pass.", "A lower arrangement may exist. A fragment that is no step's reactant has seldom had such a start.", "Of 161 random states and tops on covered faces, a search twice as long from another seed found one lower by over 0.1 eV for 29 (18%), by 1.12 eV at most, and only a higher one for 25. It found one for 1 of the 2 that had none.", "In 14 random cases with no spin in the narrower cells, VASP's r²SCAN+rVV10 gave the saddles' heights over their two ends within 0.008 eV of this program's on average (1.0% of their mean size), and 0.04 eV at worst."], "outcome": "The top is a saddle that was converged on DFT's forces, with a negative curvature along its mode. DFT relaxations from its two sides gave the structures before and after it. Those could stop at 0.05 eV/Å, so either may be a shelf and no true minimum.", "top_above_the_reactants_eV": {"covered": {"rev-vdW-DF2": 0.7, "r²SCAN+rVV10": 0.77, "optB88-vdW": 0.71, "RPBE": 1.0, "range": "0.30 eV, 38% of their mean size (0.07 eV without RPBE)"}}, "top_above_the_free_molecule_eV": {"covered": {"rev-vdW-DF2": -2.31, "r²SCAN+rVV10": -2.49, "optB88-vdW": -2.34, "RPBE": -1.32, "range": "1.17 eV, 55% of their mean size (0.18 eV without RPBE)", "signs": "agree"}, "clean": {"rev-vdW-DF2": -0.99, "r²SCAN+rVV10": -1.11, "optB88-vdW": -0.98, "RPBE": -0.01}}, "rise_of_the_top_from_the_clean_face_eV": {"rev-vdW-DF2": -1.32, "r²SCAN+rVV10": -1.38, "optB88-vdW": -1.36, "RPBE": -1.3, "range": "0.08 eV, 6% of their mean size (0.06 eV without RPBE)", "signs": "agree"}, "rates": {"about": "By transition-state theory, at kT/h over the highest in free energy of the top and the two sides, with no tunnelling, diffusion or count of equivalent paths. Where two fragments meet, a constant is per site, and is to be multiplied by both coverages. The adsorbate's atoms vibrate harmonically on a rigid slab, with imaginary modes and those under 50 cm⁻¹ raised to that, which understates the entropy of what is loosely bound. They leave out the layer's own vibrations and the entropy of its arrangements. The products apart have no energy here, so no rise to them is counted.", "°C": [200, 300, 400], "forward": {"rev-vdW-DF2_zero_point_change_to_the_top_eV": -0.06, "rev-vdW-DF2_prefactor_over_the_top_at_300_°C_per_s": "1.7e+13", "log10_rate_constant_per_s": {"rev-vdW-DF2": [6.4, 7.6, 8.5], "r²SCAN+rVV10": [5.6, 7.0, 7.9], "optB88-vdW": [6.3, 7.6, 8.4], "RPBE": [3.1, 4.9, 6.2], "range": [3.3, 2.7, 2.3], "range_without_RPBE": [0.8, 0.6, 0.6]}}, "from_the_gas": {"about": "Of an ideal gas that is trapped at every collision, and then either leaves or takes this step, on 15 sites a nm².", "collisions_per_site_and_s_at_10_Pa": [8400.0, 7600.0, 7000.0], "log10_chance_per_collision": {"rev-vdW-DF2": [0.0, 0.0, 0.0], "r²SCAN+rVV10": [0.0, 0.0, 0.0], "optB88-vdW": [0.0, 0.0, 0.0], "RPBE": [0.0, 0.0, 0.0], "range": [0.0, 0.0, 0.0], "range_without_RPBE": [0.0, 0.0, 0.0]}}}, "in_rev-vdW-DF2": {"apart": {"Al(CH3)2Cl*": "Al to 4 Sc; C to 1 Sc (×2); Cl to 1 Sc", "CH3*": "C to 3 Sc"}, "along_the_path": {"before": {"eV_against_the_top_on_the_structures_mesh": -0.05, "parting_Al1–C2_Å": 2.15, "bonded": "Al to 4 Sc; C to 3 Sc; H to 1 Sc; C to 1 Sc; Cl to 1 Sc"}, "top": {"eV_against_the_top_on_the_structures_mesh": 0.0, "parting_Al1–C2_Å": 2.48, "bonded": "Al to 4 Sc; C to 3 Sc; H to 1 Sc; Cl to 1 Sc"}, "after": {"eV_against_the_top_on_the_structures_mesh": -0.43, "parting_Al1–C2_Å": 3.59, "bonded": "Al to 3 Sc; C to 3 Sc; H to 1 Sc; Cl to 1 Sc"}}, "at_the_top": {"bonds_to_the_slab_Å": {"Al1–Sc(l)": [2.8, 2.87, 2.87, 2.99], "C2–Sc(l)": [2.49, 2.53, 2.67], "H3–Sc(l)": [2.26], "Cl10–Sc(l)": [2.55]}, "own_bonds_Å": {"Al1–C2": 2.48, "C2–H3": 1.14, "Al1–C6": 2.03, "Al1–Cl10": 2.34}, "bader_charge_e": -1.88, "bader_charges_e": {"Al1": 0.67, "C2": -0.75, "C6": -0.71, "Cl10": -0.83}, "work_function_eV": {"the_layer_alone": 3.72, "with_it": 3.72}, "wavenumbers_cm-1": "133i 41 76 100 141 151 170 182 194 245 287 335 414 528 548 559 636 650 1157 1219 1348 1356 1381 1413 2430 2564 2831 2910 2942 3000", "structure_Å": "Al1 0.00 0.00 4.57; C2 1.21 -2.13 4.20; H3 2.22 -2.30 3.69; H4 0.76 -3.15 4.40; H5 1.57 -1.84 5.21; C6 -1.10 -1.10 5.86; H7 -1.79 -0.40 6.34; H8 -0.45 -1.54 6.64; H9 -1.78 -1.92 5.52; Cl10 1.22 1.51 5.87; Sc(l) 1.49 -0.66 2.20; Sc(l) -1.30 1.03 2.23; Sc(l) -1.13 -2.20 3.25; Sc(l) 1.46 2.37 3.47; Sc(l) 1.59 -4.02 2.35"}}, "doubts": ["Some of these results are doubtful; see the notes after them."], "notes_on_the_results": {"doubts": ["Al(CH3)2Cl* moves an atom of the slab or the layer by 0.91 Å, so it doesn't simply lie on the face as that was cut.", "Al(CH3)2Cl* has a moment in r²SCAN+rVV10 that differs from rev-vdW-DF2's by over 2 μB, so that energy may include the slab's own magnetism.", "Al(CH3)2Cl* had the program's warning on its electronic state: lower energy magnetic state.", "In rev-vdW-DF2 1 of 2 starts of Al(CH3)2Cl* didn't stay as they were. The lowest of those became Al(CH3)2* + Cl*, 0.30 eV below the given state, which may be short-lived.", "On PET-MAD 57 of 112 starts of Al(CH3)2Cl* broke up, so it may split as it lands. Its state is only the lowest that stayed whole.", "CH3* has a moment in r²SCAN+rVV10 that differs from rev-vdW-DF2's by over 2 μB, so that energy may include the slab's own magnetism.", "The top has a moment in r²SCAN+rVV10 that differs from rev-vdW-DF2's by over 2 μB, so that energy may include the slab's own magnetism.", "The layer alone has a moment in r²SCAN+rVV10 that differs from rev-vdW-DF2's by over 2 μB, so that energy may include the slab's own magnetism."]}, "run_times": ["a search for a fragment's layers with the learned potential PET-MAD (84 atoms): 1,214 s on 16 vCPUs (AMD EPYC).", "anneals by molecular dynamics, and relaxations with a learned potential, and not DFT (76 atoms): 94 s on one shared H100.", "relaxations with a learned potential, and not DFT (76 atoms): 1 s on one shared H100.", "rev-vdW-DF2 relaxation of a slab in our DFT code, 5 runs (76 atoms): 102 to 281 s each on 16 vCPUs (AMD EPYC, Intel Xeon).", "rev-vdW-DF2 single point on a slab in our DFT code, with a search for lower electronic states, 4 runs (76 to 86 atoms): 24 to 715 s each on 16 vCPUs (AMD EPYC, Intel Xeon).", "a search for a fragment's poses with the learned potential PET-MAD (86 atoms): 827 s on 16 vCPUs (AMD EPYC).", "a search for a step's saddles with the learned potential PET-MAD (86 atoms): 1,472 s on 16 vCPUs (Intel Xeon).", "rev-vdW-DF2 search for a saddle and its ends in our DFT code, with the learned potential PET-MAD choosing the steps (86 atoms): 2,806 s on 16 vCPUs (Intel Xeon).", "r²SCAN+rVV10 single point on a slab in our DFT code, with a search for lower electronic states, 4 runs (76 to 86 atoms): 164 to 3,481 s each on 16 vCPUs (Intel Xeon).", "optB88-vdW single point on a slab in our DFT code, with a search for lower electronic states, 2 runs (76 to 86 atoms): 40 to 48 s each on 16 vCPUs (AMD EPYC).", "RPBE single point on a slab in our DFT code, with a search for lower electronic states, 2 runs (76 to 86 atoms): 55 to 72 s each on 16 vCPUs (Intel Xeon).", "rev-vdW-DF2 force constants of an adsorbate by finite differences in our DFT code, 2 runs (86 atoms): 539 to 773 s each on 16 vCPUs (Intel Xeon)."]}